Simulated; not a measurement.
{"series": "Oxygen vacancies in amorphous Ga–Zn oxide (Ga:Zn = 1:1)", "what_changes": "the site, named by the metals about the O that was taken out", "about": "These values are gathered from the members' own records, and the series may have further members that aren't given here. A pair of members is compared in the methods that have both. The methods disagree on it if two put it in opposite orders, each by more than any stated margin, and it's otherwise too close to tell if one is within that margin. Signs are counted likewise. A percentage is null where the mean size is within the margin. Agreement between methods doesn't show that they're right.", "quantities": [{"quantity": "the level (+2/0) from the conduction edge, in eV", "methods_and_checks": ["Plane-wave PAW DFT, in periodic amorphous cells of about 72 metal atoms that a learned potential quenched and r²SCAN relaxed. r²SCAN found the structures, and the hybrids are single points there. DD-PBE0 has 1/ε∞ of exact exchange, and HISS is a double range-separated hybrid. \"HSE06, relaxed\" is no single point, but has each structure converged again in HSE06. At each charge DFT relaxed starting structures about the site, and for a full shell that stayed there a learned potential proposed more. The lowest form at the site was taken, which needn't be the lowest in the cell. Where hops were searched, it then settled, step by step, into any lower minimum that it reaches with its electrons kept, either over less than 0.2 eV or, if that minimum is no hop away, by a way no higher than its lowest hop. Values are for the settled form unless they say otherwise. A vacancy lies at that O site of the perfect film which is left over when all O are matched to those by the least movement, so it can move while trapped electrons stay on some of the same metals. An ionised one often settles at another site, and its main level then includes that move. Annealing, which wasn't done, would let an ionised one find lower sites and the glass close up further about it, and so raise its levels. A formation energy has the Fermi level at the conduction edge, counts O from ½O₂ and H from ½H₂ at rest, and has Kumagai and Oba's correction for a charge's images. A level (q/q′) is the Fermi level at which those charges tie. Levels are counted from the same method's conduction edge in the perfect cell, with its atoms at rest, so a negative one is in the gap and a positive one in the band. A site that has no such form, as one that traps nothing, has no value. From each method's conduction edge, 29 levels lay on average 0.57 eV higher in r²SCAN than in the RPA with G₀W₀'s edge, and 0.40 higher in HSE06 (19 and 14% of G₀W₀'s gap). DD-PBE0's and HISS's differed from the RPA's by 2 and 5% of it (root mean squares), though their gaps are 17% wider. In a larger sample r²SCAN's offset from the RPA was about 60% greater in Ga₂O₃ than in In-rich films, and HSE06's 35% (from seven and eight levels), so both probably understate a fall in levels with Ga. Shallow forms may ionise in a larger cell, and are commonest in films with little Ga. We found no measured thermodynamic level or formation energy of this defect in an amorphous film, so those and their trends with composition are unchecked. In crystalline ZnO, each method makes the vacancy deep, with no stable +1 charge, as is observed. Its filled level's depth there was 32% (1.0 eV) less than its absorption peak's energy in HSE06, which misses our bar of 0.8 eV, and 9 to 11% less in DD-PBE0 and HISS. With no bar set, 53 neutral vacancies' filled levels in amorphous InGaZnO₄ were compared with the mean optical depths of states in two sorts of transistor, which were put down to vacancies only by comparison with DFT. On average HSE06's were 17 and 31% too shallow, DD-PBE0's 36 and 13% too deep, and HISS's within 15%. HSE06's gap of amorphous InGaZnO₄ is 21% under measured ones, and DD-PBE0's and HISS's are 8 to 9% over."], "members": [{"member": "cell 1, site 110 (GaZn3)", "r²SCAN": -0.63, "HSE06": -0.93, "DD-PBE0": -1.46, "HISS": -1.35, "HSE06, relaxed": -0.95}, {"member": "cell 1, site 118 (Ga2Zn)", "r²SCAN": -0.04, "HSE06": -0.33, "DD-PBE0": -0.84, "HISS": -0.68, "HSE06, relaxed": -0.34}, {"member": "cell 1, site 138 (Ga2Zn2)", "r²SCAN": -0.17, "HSE06": -0.44, "DD-PBE0": -0.94, "HISS": -0.77, "HSE06, relaxed": -0.45}, {"member": "cell 1, site 151 (Ga2Zn2)", "r²SCAN": -0.47, "HSE06": -0.78, "DD-PBE0": -1.31, "HISS": -1.19, "HSE06, relaxed": -0.79}, {"member": "cell 2, site 102 (Ga3)", "r²SCAN": 0.21, "HSE06": -0.03, "DD-PBE0": -0.54, "HISS": -0.39, "HSE06, relaxed": -0.05}, {"member": "cell 2, site 115 (Ga2Zn)", "r²SCAN": 0.06, "HSE06": -0.23, "DD-PBE0": -0.76, "HISS": -0.6, "HSE06, relaxed": -0.24}, {"member": "cell 2, site 155 (GaZn2)", "r²SCAN": -0.72, "HSE06": -0.99, "DD-PBE0": -1.51, "HISS": -1.4, "HSE06, relaxed": -1.01}, {"member": "cell 2, site 98 (GaZn3)", "note": "Its defect led to a lower form of the cell.", "r²SCAN": -0.28, "HSE06": -0.57, "DD-PBE0": -1.07, "HISS": -0.88, "HSE06, relaxed": -0.59}, {"member": "cell 3, site 128 (GaZn3)", "r²SCAN": 0.48, "HSE06": 0.2, "DD-PBE0": -0.29, "HISS": -0.08, "HSE06, relaxed": 0.18}, {"member": "cell 3, site 78 (GaZn2)", "r²SCAN": 0.18, "HSE06": -0.07, "DD-PBE0": -0.55, "HISS": -0.28, "HSE06, relaxed": -0.08}, {"member": "cell 3, site 80 (Ga2Zn)", "r²SCAN": -0.68, "HSE06": -0.94, "DD-PBE0": -1.42, "HISS": -1.17, "HSE06, relaxed": -0.95}, {"member": "cell 3, site 89 (GaZn3)", "r²SCAN": -0.23, "HSE06": -0.51, "DD-PBE0": -1.01, "HISS": -0.78, "HSE06, relaxed": -0.53}, {"member": "cell 4, site 106 (GaZn2)", "r²SCAN": 0.45, "HSE06": 0.25, "DD-PBE0": -0.2, "HISS": 0.07, "HSE06, relaxed": 0.22}, {"member": "cell 4, site 148 (Ga2Zn2)", "r²SCAN": -0.21, "HSE06": -0.52, "DD-PBE0": -1.04, "HISS": -0.88, "HSE06, relaxed": -0.53}, {"member": "cell 4, site 72 (Ga2Zn)", "r²SCAN": 0.14, "HSE06": -0.09, "DD-PBE0": -0.54, "HISS": -0.23, "HSE06, relaxed": -0.11}, {"member": "cell 4, site 82 (Ga2Zn)", "r²SCAN": -0.02, "HSE06": -0.28, "DD-PBE0": -0.79, "HISS": -0.64, "HSE06, relaxed": -0.31}, {"member": "cell 5, site 101 (Ga2Zn)", "r²SCAN": -0.43, "HSE06": -0.72, "DD-PBE0": -1.21, "HISS": -1.04, "HSE06, relaxed": -0.74}, {"member": "cell 5, site 148 (Ga2Zn)", "r²SCAN": -0.74, "HSE06": -1.0, "DD-PBE0": -1.47, "HISS": -1.29, "HSE06, relaxed": -1.02}, {"member": "cell 5, site 79 (Ga3)", "r²SCAN": 0.1, "HSE06": -0.13, "DD-PBE0": -0.6, "HISS": -0.3, "HSE06, relaxed": -0.15}, {"member": "cell 5, site 85 (Ga2Zn)", "r²SCAN": 0.12, "HSE06": -0.14, "DD-PBE0": -0.65, "HISS": -0.42, "HSE06, relaxed": -0.15}, {"member": "cell 6, site 107 (Ga2Zn)", "r²SCAN": -0.35, "HSE06": -0.63, "DD-PBE0": -1.14, "HISS": -0.97, "HSE06, relaxed": -0.64}, {"member": "cell 6, site 135 (GaZn3)", "r²SCAN": -0.83, "HSE06": -1.14, "DD-PBE0": -1.66, "HISS": -1.49, "HSE06, relaxed": -1.15}, {"member": "cell 6, site 87 (GaZn2)", "r²SCAN": 0.16, "HSE06": -0.14, "DD-PBE0": -0.66, "HISS": -0.53, "HSE06, relaxed": -0.15}, {"member": "cell 6, site 89 (Ga2Zn)", "r²SCAN": 0.64, "HSE06": 0.39, "DD-PBE0": -0.13, "HISS": 0.05, "HSE06, relaxed": 0.38}, {"member": "cell 7, site 116 (Ga2Zn)", "r²SCAN": -0.67, "HSE06": -0.99, "DD-PBE0": -1.52, "HISS": -1.39, "HSE06, relaxed": -1.01}, {"member": "cell 7, site 150 (Zn4)", "r²SCAN": -0.32, "HSE06": -0.59, "DD-PBE0": -1.1, "HISS": -0.91, "HSE06, relaxed": -0.61}, {"member": "cell 7, site 82 (GaZn2)", "r²SCAN": 0.36, "HSE06": 0.06, "DD-PBE0": -0.45, "HISS": -0.23, "HSE06, relaxed": 0.04}, {"member": "cell 7, site 87 (GaZn2)", "r²SCAN": 0.31, "HSE06": 0.05, "DD-PBE0": -0.44, "HISS": -0.18, "HSE06, relaxed": 0.03}, {"member": "cell 8, site 138 (Ga2Zn)", "note": "Its defect led to a lower form of the cell.", "r²SCAN": 0.8, "HSE06": 0.6, "DD-PBE0": 0.13, "HISS": 0.45, "HSE06, relaxed": 0.59}, {"member": "cell 8, site 152 (Ga2Zn)", "r²SCAN": 0.23, "HSE06": 0.01, "DD-PBE0": -0.48, "HISS": -0.26, "HSE06, relaxed": -0.01}, {"member": "cell 8, site 161 (Ga3)", "note": "Its defect led to a lower form of the cell.", "r²SCAN": -0.15, "HSE06": -0.43, "DD-PBE0": -0.96, "HISS": -0.84, "HSE06, relaxed": -0.44}, {"member": "cell 8, site 98 (GaZn3)", "r²SCAN": 0.88, "HSE06": 0.67, "DD-PBE0": 0.2, "HISS": 0.55, "HSE06, relaxed": 0.66}], "agreement": {"margin": 0.05, "all methods": {"on_each_member's_sign": {"agree": 17, "disagree": 13, "too_close_to_tell": 2}, "on_each_pair's_order": {"agree": 442, "disagree": 6, "too_close_to_tell": 48}}, "HSE06 against r²SCAN": {"on_each_member's_sign": {"agree": 21, "disagree": 6, "too_close_to_tell": 5}, "on_each_pair's_order": {"agree": 462, "disagree": 0, "too_close_to_tell": 34}, "mean_difference": -0.268, "mean_absolute_difference_as_percent_of_the_mean_size": 71.1, "mean_absolute_difference_in_changes_between_members_as_percent_of_their_mean_size": 7.0}, "DD-PBE0 against r²SCAN": {"on_each_member's_sign": {"agree": 17, "disagree": 13, "too_close_to_tell": 2}, "on_each_pair's_order": {"agree": 456, "disagree": 1, "too_close_to_tell": 39}, "mean_difference": -0.768, "mean_absolute_difference_as_percent_of_the_mean_size": 203.9, "mean_absolute_difference_in_changes_between_members_as_percent_of_their_mean_size": 11.3}, "HISS against r²SCAN": {"on_each_member's_sign": {"agree": 18, "disagree": 11, "too_close_to_tell": 3}, "on_each_pair's_order": {"agree": 445, "disagree": 6, "too_close_to_tell": 45}, "mean_difference": -0.57, "mean_absolute_difference_as_percent_of_the_mean_size": 151.2, "mean_absolute_difference_in_changes_between_members_as_percent_of_their_mean_size": 24.0}, "HSE06, relaxed against r²SCAN": {"on_each_member's_sign": {"agree": 20, "disagree": 6, "too_close_to_tell": 6}, "on_each_pair's_order": {"agree": 463, "disagree": 0, "too_close_to_tell": 33}, "mean_difference": -0.284, "mean_absolute_difference_as_percent_of_the_mean_size": 75.3, "mean_absolute_difference_in_changes_between_members_as_percent_of_their_mean_size": 6.9}}}, {"quantity": "the level (+2/0) from the conduction edge once each charge has made the most downhill of its lowest few hops, if any, in eV", "methods_and_checks": ["Plane-wave PAW DFT, in periodic amorphous cells of about 72 metal atoms that a learned potential quenched and r²SCAN relaxed. r²SCAN found the structures, and the hybrids are single points there. DD-PBE0 has 1/ε∞ of exact exchange, and HISS is a double range-separated hybrid. \"HSE06, relaxed\" is no single point, but has each structure converged again in HSE06. At each charge DFT relaxed starting structures about the site, and for a full shell that stayed there a learned potential proposed more. The lowest form at the site was taken, which needn't be the lowest in the cell. Where hops were searched, it then settled, step by step, into any lower minimum that it reaches with its electrons kept, either over less than 0.2 eV or, if that minimum is no hop away, by a way no higher than its lowest hop. Values are for the settled form unless they say otherwise. A vacancy lies at that O site of the perfect film which is left over when all O are matched to those by the least movement, so it can move while trapped electrons stay on some of the same metals. An ionised one often settles at another site, and its main level then includes that move. Annealing, which wasn't done, would let an ionised one find lower sites and the glass close up further about it, and so raise its levels. A formation energy has the Fermi level at the conduction edge, counts O from ½O₂ and H from ½H₂ at rest, and has Kumagai and Oba's correction for a charge's images. A level (q/q′) is the Fermi level at which those charges tie. Levels are counted from the same method's conduction edge in the perfect cell, with its atoms at rest, so a negative one is in the gap and a positive one in the band. A site that has no such form, as one that traps nothing, has no value. From each method's conduction edge, 29 levels lay on average 0.57 eV higher in r²SCAN than in the RPA with G₀W₀'s edge, and 0.40 higher in HSE06 (19 and 14% of G₀W₀'s gap). DD-PBE0's and HISS's differed from the RPA's by 2 and 5% of it (root mean squares), though their gaps are 17% wider. In a larger sample r²SCAN's offset from the RPA was about 60% greater in Ga₂O₃ than in In-rich films, and HSE06's 35% (from seven and eight levels), so both probably understate a fall in levels with Ga. Shallow forms may ionise in a larger cell, and are commonest in films with little Ga. We found no measured thermodynamic level or formation energy of this defect in an amorphous film, so those and their trends with composition are unchecked. In crystalline ZnO, each method makes the vacancy deep, with no stable +1 charge, as is observed. Its filled level's depth there was 32% (1.0 eV) less than its absorption peak's energy in HSE06, which misses our bar of 0.8 eV, and 9 to 11% less in DD-PBE0 and HISS. With no bar set, 53 neutral vacancies' filled levels in amorphous InGaZnO₄ were compared with the mean optical depths of states in two sorts of transistor, which were put down to vacancies only by comparison with DFT. On average HSE06's were 17 and 31% too shallow, DD-PBE0's 36 and 13% too deep, and HISS's within 15%. HSE06's gap of amorphous InGaZnO₄ is 21% under measured ones, and DD-PBE0's and HISS's are 8 to 9% over."], "members": [{"member": "cell 1, site 110 (GaZn3)", "r²SCAN": 0.22, "HSE06": -0.01, "DD-PBE0": -0.51, "HISS": -0.31, "HSE06, relaxed": -0.03}, {"member": "cell 1, site 118 (Ga2Zn)", "r²SCAN": -0.42, "HSE06": -0.76, "DD-PBE0": -1.28, "HISS": -1.21, "HSE06, relaxed": -0.76}, {"member": "cell 1, site 138 (Ga2Zn2)", "r²SCAN": 0.11, "HSE06": -0.13, "DD-PBE0": -0.63, "HISS": -0.43, "HSE06, relaxed": -0.14}, {"member": "cell 1, site 151 (Ga2Zn2)", "r²SCAN": -0.09, "HSE06": -0.43, "DD-PBE0": -0.96, "HISS": -0.87, "HSE06, relaxed": -0.44}, {"member": "cell 2, site 102 (Ga3)", "r²SCAN": 0.21, "HSE06": -0.03, "DD-PBE0": -0.54, "HISS": -0.39, "HSE06, relaxed": -0.05}, {"member": "cell 2, site 115 (Ga2Zn)", "r²SCAN": 0.06, "HSE06": -0.23, "DD-PBE0": -0.76, "HISS": -0.6, "HSE06, relaxed": -0.24}, {"member": "cell 2, site 155 (GaZn2)", "r²SCAN": -0.7, "HSE06": -0.96, "DD-PBE0": -1.45, "HISS": -1.24, "HSE06, relaxed": -0.96}, {"member": "cell 2, site 98 (GaZn3)", "note": "Its defect led to a lower form of the cell.", "r²SCAN": 0.06, "HSE06": -0.18, "DD-PBE0": -0.67, "HISS": -0.45, "HSE06, relaxed": -0.21}, {"member": "cell 3, site 128 (GaZn3)", "r²SCAN": 0.48, "HSE06": 0.2, "DD-PBE0": -0.29, "HISS": -0.08, "HSE06, relaxed": 0.18}, {"member": "cell 3, site 78 (GaZn2)", "r²SCAN": 0.18, "HSE06": -0.07, "DD-PBE0": -0.55, "HISS": -0.28, "HSE06, relaxed": -0.08}, {"member": "cell 3, site 80 (Ga2Zn)", "r²SCAN": -0.1, "HSE06": -0.29, "DD-PBE0": -0.77, "HISS": -0.47, "HSE06, relaxed": -0.31}, {"member": "cell 3, site 89 (GaZn3)", "r²SCAN": -0.27, "HSE06": -0.52, "DD-PBE0": -1.03, "HISS": -0.84, "HSE06, relaxed": -0.54}, {"member": "cell 4, site 106 (GaZn2)", "r²SCAN": 0.45, "HSE06": 0.25, "DD-PBE0": -0.2, "HISS": 0.07, "HSE06, relaxed": 0.22}, {"member": "cell 4, site 148 (Ga2Zn2)", "r²SCAN": 0.64, "HSE06": 0.36, "DD-PBE0": -0.17, "HISS": -0.05, "HSE06, relaxed": 0.36}, {"member": "cell 4, site 72 (Ga2Zn)", "r²SCAN": 0.03, "HSE06": -0.17, "DD-PBE0": -0.58, "HISS": -0.23, "HSE06, relaxed": -0.19}, {"member": "cell 4, site 82 (Ga2Zn)", "r²SCAN": -0.06, "HSE06": -0.34, "DD-PBE0": -0.84, "HISS": -0.69, "HSE06, relaxed": -0.36}, {"member": "cell 5, site 101 (Ga2Zn)", "r²SCAN": -0.43, "HSE06": -0.72, "DD-PBE0": -1.21, "HISS": -1.04, "HSE06, relaxed": -0.74}, {"member": "cell 5, site 148 (Ga2Zn)", "r²SCAN": -0.47, "HSE06": -0.71, "DD-PBE0": -1.23, "HISS": -1.07, "HSE06, relaxed": -0.72}, {"member": "cell 5, site 79 (Ga3)", "r²SCAN": 0.37, "HSE06": 0.08, "DD-PBE0": -0.43, "HISS": -0.22, "HSE06, relaxed": 0.06}, {"member": "cell 5, site 85 (Ga2Zn)", "r²SCAN": 0.08, "HSE06": -0.16, "DD-PBE0": -0.66, "HISS": -0.43, "HSE06, relaxed": -0.17}, {"member": "cell 6, site 107 (Ga2Zn)", "r²SCAN": -0.2, "HSE06": -0.45, "DD-PBE0": -0.94, "HISS": -0.76, "HSE06, relaxed": -0.46}, {"member": "cell 6, site 135 (GaZn3)", "r²SCAN": -0.24, "HSE06": -0.54, "DD-PBE0": -1.06, "HISS": -0.89, "HSE06, relaxed": -0.55}, {"member": "cell 6, site 87 (GaZn2)", "r²SCAN": 0.26, "HSE06": -0.01, "DD-PBE0": -0.54, "HISS": -0.39, "HSE06, relaxed": -0.03}, {"member": "cell 6, site 89 (Ga2Zn)", "r²SCAN": 0.64, "HSE06": 0.39, "DD-PBE0": -0.13, "HISS": 0.05, "HSE06, relaxed": 0.38}, {"member": "cell 7, site 116 (Ga2Zn)", "r²SCAN": 0.31, "HSE06": 0.05, "DD-PBE0": -0.44, "HISS": -0.22, "HSE06, relaxed": 0.03}, {"member": "cell 7, site 150 (Zn4)", "r²SCAN": -0.05, "HSE06": -0.29, "DD-PBE0": -0.79, "HISS": -0.56, "HSE06, relaxed": -0.31}, {"member": "cell 7, site 82 (GaZn2)", "r²SCAN": 0.36, "HSE06": 0.06, "DD-PBE0": -0.45, "HISS": -0.23, "HSE06, relaxed": 0.04}, {"member": "cell 7, site 87 (GaZn2)", "r²SCAN": 0.26, "HSE06": -0.03, "DD-PBE0": -0.53, "HISS": -0.3, "HSE06, relaxed": -0.04}, {"member": "cell 8, site 138 (Ga2Zn)", "note": "Its defect led to a lower form of the cell.", "r²SCAN": 0.8, "HSE06": 0.6, "DD-PBE0": 0.13, "HISS": 0.45, "HSE06, relaxed": 0.59}, {"member": "cell 8, site 152 (Ga2Zn)", "r²SCAN": 0.23, "HSE06": 0.01, "DD-PBE0": -0.48, "HISS": -0.26, "HSE06, relaxed": -0.01}, {"member": "cell 8, site 161 (Ga3)", "note": "Its defect led to a lower form of the cell.", "r²SCAN": 0.04, "HSE06": -0.25, "DD-PBE0": -0.78, "HISS": -0.64, "HSE06, relaxed": -0.27}, {"member": "cell 8, site 98 (GaZn3)", "r²SCAN": 0.88, "HSE06": 0.67, "DD-PBE0": 0.2, "HISS": 0.55, "HSE06, relaxed": 0.66}], "agreement": {"margin": 0.05, "all methods": {"on_each_member's_sign": {"agree": 12, "disagree": 17, "too_close_to_tell": 3}, "on_each_pair's_order": {"agree": 417, "disagree": 11, "too_close_to_tell": 68}}, "HSE06 against r²SCAN": {"on_each_member's_sign": {"agree": 18, "disagree": 5, "too_close_to_tell": 9}, "on_each_pair's_order": {"agree": 445, "disagree": 0, "too_close_to_tell": 51}, "mean_difference": -0.258, "mean_absolute_difference_as_percent_of_the_mean_size": 85.1, "mean_absolute_difference_in_changes_between_members_as_percent_of_their_mean_size": 10.3}, "DD-PBE0 against r²SCAN": {"on_each_member's_sign": {"agree": 12, "disagree": 17, "too_close_to_tell": 3}, "on_each_pair's_order": {"agree": 436, "disagree": 0, "too_close_to_tell": 60}, "mean_difference": -0.757, "mean_absolute_difference_as_percent_of_the_mean_size": 249.6, "mean_absolute_difference_in_changes_between_members_as_percent_of_their_mean_size": 15.7}, "HISS against r²SCAN": {"on_each_member's_sign": {"agree": 13, "disagree": 14, "too_close_to_tell": 5}, "on_each_pair's_order": {"agree": 417, "disagree": 11, "too_close_to_tell": 68}, "mean_difference": -0.552, "mean_absolute_difference_as_percent_of_the_mean_size": 182.2, "mean_absolute_difference_in_changes_between_members_as_percent_of_their_mean_size": 31.8}, "HSE06, relaxed against r²SCAN": {"on_each_member's_sign": {"agree": 17, "disagree": 5, "too_close_to_tell": 10}, "on_each_pair's_order": {"agree": 444, "disagree": 0, "too_close_to_tell": 52}, "mean_difference": -0.273, "mean_absolute_difference_as_percent_of_the_mean_size": 90.0, "mean_absolute_difference_in_changes_between_members_as_percent_of_their_mean_size": 9.9}}}, {"quantity": "the level (+2/0) from the conduction edge with both charges at the chosen site, before any settling elsewhere, in eV", "methods_and_checks": ["Plane-wave PAW DFT, in periodic amorphous cells of about 72 metal atoms that a learned potential quenched and r²SCAN relaxed. r²SCAN found the structures, and the hybrids are single points there. DD-PBE0 has 1/ε∞ of exact exchange, and HISS is a double range-separated hybrid. \"HSE06, relaxed\" is no single point, but has each structure converged again in HSE06. At each charge DFT relaxed starting structures about the site, and for a full shell that stayed there a learned potential proposed more. The lowest form at the site was taken, which needn't be the lowest in the cell. Where hops were searched, it then settled, step by step, into any lower minimum that it reaches with its electrons kept, either over less than 0.2 eV or, if that minimum is no hop away, by a way no higher than its lowest hop. Values are for the settled form unless they say otherwise. A vacancy lies at that O site of the perfect film which is left over when all O are matched to those by the least movement, so it can move while trapped electrons stay on some of the same metals. An ionised one often settles at another site, and its main level then includes that move. Annealing, which wasn't done, would let an ionised one find lower sites and the glass close up further about it, and so raise its levels. A formation energy has the Fermi level at the conduction edge, counts O from ½O₂ and H from ½H₂ at rest, and has Kumagai and Oba's correction for a charge's images. A level (q/q′) is the Fermi level at which those charges tie. Levels are counted from the same method's conduction edge in the perfect cell, with its atoms at rest, so a negative one is in the gap and a positive one in the band. A site that has no such form, as one that traps nothing, has no value. From each method's conduction edge, 29 levels lay on average 0.57 eV higher in r²SCAN than in the RPA with G₀W₀'s edge, and 0.40 higher in HSE06 (19 and 14% of G₀W₀'s gap). DD-PBE0's and HISS's differed from the RPA's by 2 and 5% of it (root mean squares), though their gaps are 17% wider. In a larger sample r²SCAN's offset from the RPA was about 60% greater in Ga₂O₃ than in In-rich films, and HSE06's 35% (from seven and eight levels), so both probably understate a fall in levels with Ga. Shallow forms may ionise in a larger cell, and are commonest in films with little Ga. We found no measured thermodynamic level or formation energy of this defect in an amorphous film, so those and their trends with composition are unchecked. In crystalline ZnO, each method makes the vacancy deep, with no stable +1 charge, as is observed. Its filled level's depth there was 32% (1.0 eV) less than its absorption peak's energy in HSE06, which misses our bar of 0.8 eV, and 9 to 11% less in DD-PBE0 and HISS. With no bar set, 53 neutral vacancies' filled levels in amorphous InGaZnO₄ were compared with the mean optical depths of states in two sorts of transistor, which were put down to vacancies only by comparison with DFT. On average HSE06's were 17 and 31% too shallow, DD-PBE0's 36 and 13% too deep, and HISS's within 15%. HSE06's gap of amorphous InGaZnO₄ is 21% under measured ones, and DD-PBE0's and HISS's are 8 to 9% over."], "members": [{"member": "cell 1, site 110 (GaZn3)", "r²SCAN": -0.63, "HSE06": -0.93, "DD-PBE0": -1.46, "HISS": -1.35, "HSE06, relaxed": -0.95}, {"member": "cell 1, site 118 (Ga2Zn)", "r²SCAN": -0.04, "HSE06": -0.33, "DD-PBE0": -0.84, "HISS": -0.68, "HSE06, relaxed": -0.34}, {"member": "cell 1, site 138 (Ga2Zn2)", "r²SCAN": -0.17, "HSE06": -0.44, "DD-PBE0": -0.94, "HISS": -0.77, "HSE06, relaxed": -0.45}, {"member": "cell 1, site 151 (Ga2Zn2)", "r²SCAN": -0.47, "HSE06": -0.78, "DD-PBE0": -1.31, "HISS": -1.19, "HSE06, relaxed": -0.79}, {"member": "cell 2, site 102 (Ga3)", "r²SCAN": -0.64, "HSE06": -0.92, "DD-PBE0": -1.45, "HISS": -1.35, "HSE06, relaxed": -0.93}, {"member": "cell 2, site 115 (Ga2Zn)", "r²SCAN": -0.39, "HSE06": -0.65, "DD-PBE0": -1.15, "HISS": -0.95, "HSE06, relaxed": -0.66}, {"member": "cell 2, site 155 (GaZn2)", "r²SCAN": -0.72, "HSE06": -0.99, "DD-PBE0": -1.51, "HISS": -1.4, "HSE06, relaxed": -1.01}, {"member": "cell 2, site 98 (GaZn3)", "note": "Its defect led to a lower form of the cell.", "r²SCAN": -0.28, "HSE06": -0.57, "DD-PBE0": -1.07, "HISS": -0.88, "HSE06, relaxed": -0.59}, {"member": "cell 3, site 128 (GaZn3)", "r²SCAN": -0.07, "HSE06": -0.35, "DD-PBE0": -0.83, "HISS": -0.59}, {"member": "cell 3, site 78 (GaZn2)", "r²SCAN": -0.61, "HSE06": -0.91, "DD-PBE0": -1.42, "HISS": -1.24, "HSE06, relaxed": -0.92}, {"member": "cell 3, site 80 (Ga2Zn)", "r²SCAN": -0.68, "HSE06": -0.94, "DD-PBE0": -1.42, "HISS": -1.17, "HSE06, relaxed": -0.95}, {"member": "cell 3, site 89 (GaZn3)", "r²SCAN": -0.7, "HSE06": -0.98, "DD-PBE0": -1.47, "HISS": -1.31, "HSE06, relaxed": -1.0}, {"member": "cell 4, site 106 (GaZn2)", "r²SCAN": -0.07, "HSE06": -0.31, "DD-PBE0": -0.82, "HISS": -0.59, "HSE06, relaxed": -0.32}, {"member": "cell 4, site 148 (Ga2Zn2)", "r²SCAN": -0.21, "HSE06": -0.52, "DD-PBE0": -1.04, "HISS": -0.88, "HSE06, relaxed": -0.53}, {"member": "cell 4, site 72 (Ga2Zn)", "r²SCAN": 0.06, "HSE06": -0.2, "DD-PBE0": -0.67, "HISS": -0.4, "HSE06, relaxed": -0.22}, {"member": "cell 4, site 82 (Ga2Zn)", "r²SCAN": -0.02, "HSE06": -0.28, "DD-PBE0": -0.79, "HISS": -0.64, "HSE06, relaxed": -0.31}, {"member": "cell 5, site 101 (Ga2Zn)", "r²SCAN": -0.43, "HSE06": -0.72, "DD-PBE0": -1.21, "HISS": -1.04, "HSE06, relaxed": -0.74}, {"member": "cell 5, site 148 (Ga2Zn)", "r²SCAN": -0.74, "HSE06": -1.0, "DD-PBE0": -1.47, "HISS": -1.29, "HSE06, relaxed": -1.02}, {"member": "cell 5, site 79 (Ga3)", "r²SCAN": -0.28, "HSE06": -0.51, "DD-PBE0": -1.0, "HISS": -0.74, "HSE06, relaxed": -0.53}, {"member": "cell 5, site 85 (Ga2Zn)", "r²SCAN": 0.12, "HSE06": -0.14, "DD-PBE0": -0.65, "HISS": -0.42, "HSE06, relaxed": -0.15}, {"member": "cell 6, site 107 (Ga2Zn)", "r²SCAN": -0.35, "HSE06": -0.63, "DD-PBE0": -1.14, "HISS": -0.97, "HSE06, relaxed": -0.64}, {"member": "cell 6, site 135 (GaZn3)", "r²SCAN": -0.83, "HSE06": -1.14, "DD-PBE0": -1.66, "HISS": -1.49, "HSE06, relaxed": -1.15}, {"member": "cell 6, site 87 (GaZn2)", "r²SCAN": -0.85, "HSE06": -1.13, "DD-PBE0": -1.64, "HISS": -1.48, "HSE06, relaxed": -1.14}, {"member": "cell 6, site 89 (Ga2Zn)", "r²SCAN": -0.43, "HSE06": -0.7, "DD-PBE0": -1.2, "HISS": -0.98, "HSE06, relaxed": -0.71}, {"member": "cell 7, site 116 (Ga2Zn)", "r²SCAN": -0.67, "HSE06": -0.99, "DD-PBE0": -1.52, "HISS": -1.39, "HSE06, relaxed": -1.01}, {"member": "cell 7, site 150 (Zn4)", "r²SCAN": -0.32, "HSE06": -0.59, "DD-PBE0": -1.1, "HISS": -0.91, "HSE06, relaxed": -0.61}, {"member": "cell 7, site 82 (GaZn2)", "r²SCAN": -0.07, "HSE06": -0.35, "DD-PBE0": -0.86, "HISS": -0.64, "HSE06, relaxed": -0.37}, {"member": "cell 7, site 87 (GaZn2)", "r²SCAN": -0.54, "HSE06": -0.81, "DD-PBE0": -1.31, "HISS": -1.14, "HSE06, relaxed": -0.83}, {"member": "cell 8, site 138 (Ga2Zn)", "note": "Its defect led to a lower form of the cell.", "r²SCAN": -1.06, "HSE06": -1.34, "DD-PBE0": -1.84, "HISS": -1.61, "HSE06, relaxed": -1.35}, {"member": "cell 8, site 152 (Ga2Zn)", "r²SCAN": -0.33, "HSE06": -0.58, "DD-PBE0": -1.09, "HISS": -0.89, "HSE06, relaxed": -0.59}, {"member": "cell 8, site 161 (Ga3)", "note": "Its defect led to a lower form of the cell.", "r²SCAN": -0.15, "HSE06": -0.43, "DD-PBE0": -0.96, "HISS": -0.84, "HSE06, relaxed": -0.44}, {"member": "cell 8, site 98 (GaZn3)", "r²SCAN": 0.88, "HSE06": 0.67, "DD-PBE0": 0.2, "HISS": 0.55, "HSE06, relaxed": 0.66}], "agreement": {"margin": 0.05, "all methods": {"on_each_member's_sign": {"agree": 28, "disagree": 2, "too_close_to_tell": 2}, "on_each_pair's_order": {"agree": 426, "disagree": 6, "too_close_to_tell": 64}}, "HSE06 against r²SCAN": {"on_each_member's_sign": {"agree": 28, "disagree": 2, "too_close_to_tell": 2}, "on_each_pair's_order": {"agree": 448, "disagree": 0, "too_close_to_tell": 48}, "mean_difference": -0.275, "mean_absolute_difference_as_percent_of_the_mean_size": 63.7, "mean_absolute_difference_in_changes_between_members_as_percent_of_their_mean_size": 6.4}, "DD-PBE0 against r²SCAN": {"on_each_member's_sign": {"agree": 28, "disagree": 2, "too_close_to_tell": 2}, "on_each_pair's_order": {"agree": 437, "disagree": 0, "too_close_to_tell": 59}, "mean_difference": -0.78, "mean_absolute_difference_as_percent_of_the_mean_size": 180.7, "mean_absolute_difference_in_changes_between_members_as_percent_of_their_mean_size": 10.1}, "HISS against r²SCAN": {"on_each_member's_sign": {"agree": 28, "disagree": 2, "too_close_to_tell": 2}, "on_each_pair's_order": {"agree": 429, "disagree": 6, "too_close_to_tell": 61}, "mean_difference": -0.593, "mean_absolute_difference_as_percent_of_the_mean_size": 137.4, "mean_absolute_difference_in_changes_between_members_as_percent_of_their_mean_size": 23.6}, "HSE06, relaxed against r²SCAN": {"on_each_member's_sign": {"agree": 27, "disagree": 2, "too_close_to_tell": 2}, "on_each_pair's_order": {"agree": 420, "disagree": 0, "too_close_to_tell": 45}, "mean_difference": -0.289, "mean_absolute_difference_as_percent_of_the_mean_size": 65.3, "mean_absolute_difference_in_changes_between_members_as_percent_of_their_mean_size": 6.6}}}, {"quantity": "the formation energy at charge +2, in eV", "methods_and_checks": ["Plane-wave PAW DFT, in periodic amorphous cells of about 72 metal atoms that a learned potential quenched and r²SCAN relaxed. r²SCAN found the structures, and the hybrids are single points there. DD-PBE0 has 1/ε∞ of exact exchange, and HISS is a double range-separated hybrid. \"HSE06, relaxed\" is no single point, but has each structure converged again in HSE06. At each charge DFT relaxed starting structures about the site, and for a full shell that stayed there a learned potential proposed more. The lowest form at the site was taken, which needn't be the lowest in the cell. Where hops were searched, it then settled, step by step, into any lower minimum that it reaches with its electrons kept, either over less than 0.2 eV or, if that minimum is no hop away, by a way no higher than its lowest hop. Values are for the settled form unless they say otherwise. A vacancy lies at that O site of the perfect film which is left over when all O are matched to those by the least movement, so it can move while trapped electrons stay on some of the same metals. An ionised one often settles at another site, and its main level then includes that move. Annealing, which wasn't done, would let an ionised one find lower sites and the glass close up further about it, and so raise its levels. A formation energy has the Fermi level at the conduction edge, counts O from ½O₂ and H from ½H₂ at rest, and has Kumagai and Oba's correction for a charge's images. A level (q/q′) is the Fermi level at which those charges tie. Levels are counted from the same method's conduction edge in the perfect cell, with its atoms at rest, so a negative one is in the gap and a positive one in the band. A site that has no such form, as one that traps nothing, has no value. From each method's conduction edge, 29 levels lay on average 0.57 eV higher in r²SCAN than in the RPA with G₀W₀'s edge, and 0.40 higher in HSE06 (19 and 14% of G₀W₀'s gap). DD-PBE0's and HISS's differed from the RPA's by 2 and 5% of it (root mean squares), though their gaps are 17% wider. In a larger sample r²SCAN's offset from the RPA was about 60% greater in Ga₂O₃ than in In-rich films, and HSE06's 35% (from seven and eight levels), so both probably understate a fall in levels with Ga. Shallow forms may ionise in a larger cell, and are commonest in films with little Ga. We found no measured thermodynamic level or formation energy of this defect in an amorphous film, so those and their trends with composition are unchecked. In crystalline ZnO, each method makes the vacancy deep, with no stable +1 charge, as is observed. Its filled level's depth there was 32% (1.0 eV) less than its absorption peak's energy in HSE06, which misses our bar of 0.8 eV, and 9 to 11% less in DD-PBE0 and HISS. With no bar set, 53 neutral vacancies' filled levels in amorphous InGaZnO₄ were compared with the mean optical depths of states in two sorts of transistor, which were put down to vacancies only by comparison with DFT. On average HSE06's were 17 and 31% too shallow, DD-PBE0's 36 and 13% too deep, and HISS's within 15%. HSE06's gap of amorphous InGaZnO₄ is 21% under measured ones, and DD-PBE0's and HISS's are 8 to 9% over."], "members": [{"member": "cell 1, site 110 (GaZn3)", "r²SCAN": 5.11, "HSE06": 5.58, "DD-PBE0": 6.79, "HISS": 6.89, "HSE06, relaxed": 5.6}, {"member": "cell 1, site 118 (Ga2Zn)", "r²SCAN": 4.3, "HSE06": 4.74, "DD-PBE0": 5.85, "HISS": 5.83, "HSE06, relaxed": 4.74}, {"member": "cell 1, site 138 (Ga2Zn2)", "r²SCAN": 4.81, "HSE06": 5.21, "DD-PBE0": 6.35, "HISS": 6.36, "HSE06, relaxed": 5.24}, {"member": "cell 1, site 151 (Ga2Zn2)", "r²SCAN": 4.82, "HSE06": 5.26, "DD-PBE0": 6.45, "HISS": 6.46, "HSE06, relaxed": 5.29}, {"member": "cell 2, site 102 (Ga3)", "note": "Its own metals are GaZn3.", "r²SCAN": 3.46, "HSE06": 3.76, "DD-PBE0": 4.89, "HISS": 4.85, "HSE06, relaxed": 3.8}, {"member": "cell 2, site 115 (Ga2Zn)", "r²SCAN": 3.26, "HSE06": 3.62, "DD-PBE0": 4.76, "HISS": 4.73, "HSE06, relaxed": 3.64}, {"member": "cell 2, site 155 (GaZn2)", "r²SCAN": 4.56, "HISS": 6.32}, {"member": "cell 2, site 98 (GaZn3)", "note": "Its defect led to a lower form of the cell.", "r²SCAN": 4.64, "HSE06": 5.05, "DD-PBE0": 6.15, "HISS": 6.07, "HSE06, relaxed": 5.08}, {"member": "cell 3, site 128 (GaZn3)", "note": "Its own metals are Ga2Zn.", "r²SCAN": 3.19, "HSE06": 3.59, "DD-PBE0": 4.71, "HISS": 4.67, "HSE06, relaxed": 3.63}, {"member": "cell 3, site 78 (GaZn2)", "note": "Its own metals are Ga2Zn.", "r²SCAN": 3.29, "HSE06": 3.64, "DD-PBE0": 4.74, "HISS": 4.54, "HSE06, relaxed": 3.66}, {"member": "cell 3, site 80 (Ga2Zn)", "r²SCAN": 5.56, "HSE06": 5.94, "DD-PBE0": 7.05, "HISS": 6.92, "HSE06, relaxed": 5.98}, {"member": "cell 3, site 89 (GaZn3)", "note": "Its own metals are GaZn2.", "r²SCAN": 4.4, "HSE06": 4.78, "DD-PBE0": 5.9, "HISS": 5.82, "HSE06, relaxed": 4.81}, {"member": "cell 4, site 106 (GaZn2)", "note": "Its own metals are GaZn3.", "r²SCAN": 2.91, "HSE06": 3.26, "DD-PBE0": 4.31, "HISS": 4.13, "HSE06, relaxed": 3.31}, {"member": "cell 4, site 148 (Ga2Zn2)", "r²SCAN": 4.5, "HSE06": 4.97, "DD-PBE0": 6.14, "HISS": 6.05, "HSE06, relaxed": 5.0}, {"member": "cell 4, site 72 (Ga2Zn)", "r²SCAN": 3.83, "HSE06": 4.15, "DD-PBE0": 5.16, "HISS": 4.83, "HSE06, relaxed": 4.18}, {"member": "cell 4, site 82 (Ga2Zn)", "r²SCAN": 3.6, "HSE06": 3.99, "DD-PBE0": 5.1, "HSE06, relaxed": 4.03}, {"member": "cell 5, site 101 (Ga2Zn)", "r²SCAN": 4.68, "HSE06": 5.14, "HISS": 6.21, "HSE06, relaxed": 5.17}, {"member": "cell 5, site 148 (Ga2Zn)", "r²SCAN": 5.05, "HSE06": 5.39, "DD-PBE0": 6.43, "HISS": 6.35, "HSE06, relaxed": 5.43}, {"member": "cell 5, site 79 (Ga3)", "r²SCAN": 4.24, "HSE06": 4.54, "DD-PBE0": 5.61, "HISS": 5.34, "HSE06, relaxed": 4.58}, {"member": "cell 5, site 85 (Ga2Zn)", "r²SCAN": 3.34, "HSE06": 3.65, "DD-PBE0": 4.77, "HISS": 4.55, "HSE06, relaxed": 3.66}, {"member": "cell 6, site 107 (Ga2Zn)", "r²SCAN": 4.33, "HSE06": 4.75, "DD-PBE0": 5.89, "HISS": 5.85, "HSE06, relaxed": 4.77}, {"member": "cell 6, site 135 (GaZn3)", "r²SCAN": 5.89, "HSE06": 6.37, "DD-PBE0": 7.55, "HISS": 7.55, "HSE06, relaxed": 6.39}, {"member": "cell 6, site 87 (GaZn2)", "r²SCAN": 3.31, "HSE06": 3.78, "DD-PBE0": 4.96, "HISS": 5.03, "HSE06, relaxed": 3.8}, {"member": "cell 6, site 89 (Ga2Zn)", "r²SCAN": 3.05, "HSE06": 3.44, "DD-PBE0": 4.6, "HISS": 4.56, "HSE06, relaxed": 3.47}, {"member": "cell 7, site 116 (Ga2Zn)", "r²SCAN": 5.66, "HSE06": 6.18, "DD-PBE0": 7.33, "HISS": 7.35, "HSE06, relaxed": 6.2}, {"member": "cell 7, site 150 (Zn4)", "r²SCAN": 4.55, "HSE06": 4.97, "DD-PBE0": 6.08, "HISS": 5.93}, {"member": "cell 7, site 82 (GaZn2)", "note": "Its own metals are Ga2Zn2.", "r²SCAN": 3.12, "HSE06": 3.55, "DD-PBE0": 4.7, "HISS": 4.57, "HSE06, relaxed": 3.58}, {"member": "cell 7, site 87 (GaZn2)", "note": "Its own metals are Ga2Zn.", "r²SCAN": 2.7, "HSE06": 3.09, "DD-PBE0": 4.17, "HISS": 3.94, "HSE06, relaxed": 3.12}, {"member": "cell 8, site 138 (Ga2Zn)", "note": "Its own metals are Zn4. Its defect led to a lower form of the cell.", "r²SCAN": 2.63, "HSE06": 2.94, "DD-PBE0": 4.04, "HISS": 3.83, "HSE06, relaxed": 2.96}, {"member": "cell 8, site 152 (Ga2Zn)", "note": "Its own metals are Ga2Zn2.", "r²SCAN": 3.08, "HSE06": 3.41, "DD-PBE0": 4.49, "HISS": 4.38, "HSE06, relaxed": 3.43}, {"member": "cell 8, site 161 (Ga3)", "note": "Its defect led to a lower form of the cell."}, {"member": "cell 8, site 98 (GaZn3)", "r²SCAN": 2.52, "HSE06": 2.78, "DD-PBE0": 3.86, "HISS": 3.53, "HSE06, relaxed": 2.8}]}, {"quantity": "the formation energy at charge 0, in eV", "methods_and_checks": ["Plane-wave PAW DFT, in periodic amorphous cells of about 72 metal atoms that a learned potential quenched and r²SCAN relaxed. r²SCAN found the structures, and the hybrids are single points there. DD-PBE0 has 1/ε∞ of exact exchange, and HISS is a double range-separated hybrid. \"HSE06, relaxed\" is no single point, but has each structure converged again in HSE06. At each charge DFT relaxed starting structures about the site, and for a full shell that stayed there a learned potential proposed more. The lowest form at the site was taken, which needn't be the lowest in the cell. Where hops were searched, it then settled, step by step, into any lower minimum that it reaches with its electrons kept, either over less than 0.2 eV or, if that minimum is no hop away, by a way no higher than its lowest hop. Values are for the settled form unless they say otherwise. A vacancy lies at that O site of the perfect film which is left over when all O are matched to those by the least movement, so it can move while trapped electrons stay on some of the same metals. An ionised one often settles at another site, and its main level then includes that move. Annealing, which wasn't done, would let an ionised one find lower sites and the glass close up further about it, and so raise its levels. A formation energy has the Fermi level at the conduction edge, counts O from ½O₂ and H from ½H₂ at rest, and has Kumagai and Oba's correction for a charge's images. A level (q/q′) is the Fermi level at which those charges tie. Levels are counted from the same method's conduction edge in the perfect cell, with its atoms at rest, so a negative one is in the gap and a positive one in the band. A site that has no such form, as one that traps nothing, has no value. From each method's conduction edge, 29 levels lay on average 0.57 eV higher in r²SCAN than in the RPA with G₀W₀'s edge, and 0.40 higher in HSE06 (19 and 14% of G₀W₀'s gap). DD-PBE0's and HISS's differed from the RPA's by 2 and 5% of it (root mean squares), though their gaps are 17% wider. In a larger sample r²SCAN's offset from the RPA was about 60% greater in Ga₂O₃ than in In-rich films, and HSE06's 35% (from seven and eight levels), so both probably understate a fall in levels with Ga. Shallow forms may ionise in a larger cell, and are commonest in films with little Ga. We found no measured thermodynamic level or formation energy of this defect in an amorphous film, so those and their trends with composition are unchecked. In crystalline ZnO, each method makes the vacancy deep, with no stable +1 charge, as is observed. Its filled level's depth there was 32% (1.0 eV) less than its absorption peak's energy in HSE06, which misses our bar of 0.8 eV, and 9 to 11% less in DD-PBE0 and HISS. With no bar set, 53 neutral vacancies' filled levels in amorphous InGaZnO₄ were compared with the mean optical depths of states in two sorts of transistor, which were put down to vacancies only by comparison with DFT. On average HSE06's were 17 and 31% too shallow, DD-PBE0's 36 and 13% too deep, and HISS's within 15%. HSE06's gap of amorphous InGaZnO₄ is 21% under measured ones, and DD-PBE0's and HISS's are 8 to 9% over."], "members": [{"member": "cell 1, site 110 (GaZn3)", "r²SCAN": 3.85, "HSE06": 3.71, "DD-PBE0": 3.86, "HISS": 4.19, "HSE06, relaxed": 3.69}, {"member": "cell 1, site 118 (Ga2Zn)", "r²SCAN": 4.22, "HSE06": 4.07, "DD-PBE0": 4.16, "HISS": 4.47, "HSE06, relaxed": 4.06}, {"member": "cell 1, site 138 (Ga2Zn2)", "r²SCAN": 4.47, "HSE06": 4.34, "DD-PBE0": 4.48, "HISS": 4.82, "HSE06, relaxed": 4.34}, {"member": "cell 1, site 151 (Ga2Zn2)", "r²SCAN": 3.88, "HSE06": 3.71, "DD-PBE0": 3.82, "HISS": 4.09, "HSE06, relaxed": 3.71}, {"member": "cell 2, site 102 (Ga3)", "r²SCAN": 3.89, "HSE06": 3.71, "DD-PBE0": 3.81, "HISS": 4.07, "HSE06, relaxed": 3.7}, {"member": "cell 2, site 115 (Ga2Zn)", "r²SCAN": 3.38, "HSE06": 3.17, "DD-PBE0": 3.25, "HISS": 3.52, "HSE06, relaxed": 3.16}, {"member": "cell 2, site 155 (GaZn2)", "r²SCAN": 3.12, "HSE06": 3.0, "DD-PBE0": 3.15, "HISS": 3.52, "HSE06, relaxed": 3.0}, {"member": "cell 2, site 98 (GaZn3)", "note": "Its defect led to a lower form of the cell.", "r²SCAN": 4.07, "HSE06": 3.91, "DD-PBE0": 4.0, "HISS": 4.31, "HSE06, relaxed": 3.91}, {"member": "cell 3, site 128 (GaZn3)", "r²SCAN": 4.14, "HSE06": 3.99, "DD-PBE0": 4.14, "HISS": 4.51, "HSE06, relaxed": 3.98}, {"member": "cell 3, site 78 (GaZn2)", "r²SCAN": 3.64, "HSE06": 3.5, "DD-PBE0": 3.64, "HISS": 3.97, "HSE06, relaxed": 3.49}, {"member": "cell 3, site 80 (Ga2Zn)", "r²SCAN": 4.2, "HSE06": 4.07, "DD-PBE0": 4.21, "HISS": 4.57, "HSE06, relaxed": 4.07}, {"member": "cell 3, site 89 (GaZn3)", "r²SCAN": 3.94, "HSE06": 3.76, "DD-PBE0": 3.89, "HISS": 4.26, "HSE06, relaxed": 3.75}, {"member": "cell 4, site 106 (GaZn2)", "r²SCAN": 3.81, "HSE06": 3.75, "DD-PBE0": 3.91, "HISS": 4.27, "HSE06, relaxed": 3.74}, {"member": "cell 4, site 148 (Ga2Zn2)", "r²SCAN": 4.09, "HSE06": 3.94, "DD-PBE0": 4.05, "HISS": 4.29, "HSE06, relaxed": 3.93}, {"member": "cell 4, site 72 (Ga2Zn)", "r²SCAN": 4.11, "HSE06": 3.97, "DD-PBE0": 4.07, "HISS": 4.37, "HSE06, relaxed": 3.96}, {"member": "cell 4, site 82 (Ga2Zn)", "r²SCAN": 3.56, "HSE06": 3.42, "DD-PBE0": 3.51, "HISS": 3.74, "HSE06, relaxed": 3.42}, {"member": "cell 5, site 101 (Ga2Zn)", "r²SCAN": 3.82, "HSE06": 3.7, "DD-PBE0": 3.82, "HISS": 4.12, "HSE06, relaxed": 3.7}, {"member": "cell 5, site 148 (Ga2Zn)", "r²SCAN": 3.57, "HSE06": 3.4, "DD-PBE0": 3.49, "HISS": 3.78, "HSE06, relaxed": 3.39}, {"member": "cell 5, site 79 (Ga3)", "r²SCAN": 4.43, "HSE06": 4.28, "DD-PBE0": 4.41, "HISS": 4.74, "HSE06, relaxed": 4.28}, {"member": "cell 5, site 85 (Ga2Zn)", "r²SCAN": 3.58, "HSE06": 3.38, "DD-PBE0": 3.47, "HISS": 3.71, "HSE06, relaxed": 3.37}, {"member": "cell 6, site 107 (Ga2Zn)", "r²SCAN": 3.64, "HSE06": 3.49, "DD-PBE0": 3.62, "HISS": 3.9, "HSE06, relaxed": 3.49}, {"member": "cell 6, site 135 (GaZn3)", "r²SCAN": 4.24, "HSE06": 4.09, "DD-PBE0": 4.23, "HISS": 4.58, "HSE06, relaxed": 4.08}, {"member": "cell 6, site 87 (GaZn2)", "r²SCAN": 3.63, "HSE06": 3.5, "DD-PBE0": 3.64, "HISS": 3.96, "HSE06, relaxed": 3.5}, {"member": "cell 6, site 89 (Ga2Zn)", "r²SCAN": 4.34, "HSE06": 4.23, "DD-PBE0": 4.33, "HISS": 4.65, "HSE06, relaxed": 4.22}, {"member": "cell 7, site 116 (Ga2Zn)", "r²SCAN": 4.32, "HSE06": 4.2, "DD-PBE0": 4.3, "HISS": 4.58, "HSE06, relaxed": 4.19}, {"member": "cell 7, site 150 (Zn4)", "r²SCAN": 3.91, "HSE06": 3.78, "DD-PBE0": 3.88, "HISS": 4.11, "HSE06, relaxed": 3.77}, {"member": "cell 7, site 82 (GaZn2)", "r²SCAN": 3.85, "HSE06": 3.68, "DD-PBE0": 3.79, "HISS": 4.11, "HSE06, relaxed": 3.67}, {"member": "cell 7, site 87 (GaZn2)", "r²SCAN": 3.32, "HSE06": 3.19, "DD-PBE0": 3.3, "HISS": 3.58, "HSE06, relaxed": 3.18}, {"member": "cell 8, site 138 (Ga2Zn)", "note": "Its defect led to a lower form of the cell.", "r²SCAN": 4.23, "HSE06": 4.14, "DD-PBE0": 4.3, "HISS": 4.72, "HSE06, relaxed": 4.14}, {"member": "cell 8, site 152 (Ga2Zn)", "r²SCAN": 3.55, "HSE06": 3.42, "DD-PBE0": 3.54, "HISS": 3.86, "HSE06, relaxed": 3.42}, {"member": "cell 8, site 161 (Ga3)", "note": "Its defect led to a lower form of the cell.", "r²SCAN": 4.3, "HSE06": 4.14, "DD-PBE0": 4.25, "HISS": 4.57, "HSE06, relaxed": 4.14}, {"member": "cell 8, site 98 (GaZn3)", "r²SCAN": 4.28, "HSE06": 4.12, "DD-PBE0": 4.26, "HISS": 4.63, "HSE06, relaxed": 4.11}], "agreement": {"margin": 0.05, "all methods": {"on_each_member's_sign": {"agree": 32, "disagree": 0}, "on_each_pair's_order": {"agree": 420, "disagree": 8, "too_close_to_tell": 68}}, "HSE06 against r²SCAN": {"on_each_member's_sign": {"agree": 32, "disagree": 0}, "on_each_pair's_order": {"agree": 438, "disagree": 0, "too_close_to_tell": 58}, "mean_difference": -0.144, "mean_absolute_difference_as_percent_of_the_mean_size": 3.7, "mean_absolute_difference_in_changes_between_members_as_percent_of_their_mean_size": 8.1}, "DD-PBE0 against r²SCAN": {"on_each_member's_sign": {"agree": 32, "disagree": 0}, "on_each_pair's_order": {"agree": 436, "disagree": 2, "too_close_to_tell": 58}, "mean_difference": -0.025, "mean_absolute_difference_as_percent_of_the_mean_size": 1.0, "mean_absolute_difference_in_changes_between_members_as_percent_of_their_mean_size": 12.9}, "HISS against r²SCAN": {"on_each_member's_sign": {"agree": 32, "disagree": 0}, "on_each_pair's_order": {"agree": 426, "disagree": 8, "too_close_to_tell": 62}, "mean_difference": 0.287, "mean_absolute_difference_as_percent_of_the_mean_size": 7.3, "mean_absolute_difference_in_changes_between_members_as_percent_of_their_mean_size": 24.0}, "HSE06, relaxed against r²SCAN": {"on_each_member's_sign": {"agree": 32, "disagree": 0}, "on_each_pair's_order": {"agree": 439, "disagree": 0, "too_close_to_tell": 57}, "mean_difference": -0.151, "mean_absolute_difference_as_percent_of_the_mean_size": 3.8, "mean_absolute_difference_in_changes_between_members_as_percent_of_their_mean_size": 8.6}}}, {"quantity": "the barrier of the lowest hop found at charge +2 (the vacancy moves), in eV"}, {"quantity": "the barrier of the lowest hop found at charge 0 (the vacancy moves), in eV"}]}